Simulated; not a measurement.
{"formula": "YCo2Al10", "space_group": "Cmcm", "property": "surface energy and work function", "of": {"face": "(1 1 1)", "terminations": ["Al, with 2 Al at 0.16 Å beneath it as cut", "Al, with Al at 0.27 Å, Al at 0.36 Å and Al at 0.88 Å beneath it as cut"]}, "method": {"name": "r²SCAN on a slab", "program": "dft", "known_error": "In our r²SCAN tests, work functions were 0.2 eV too low on average and up to 0.7 (37 faces of 16 crystals), and five elements' mean surface energies within 21% of measurement; compounds' are untested."}, "notes": ["The slab has no spin, so any moment that Co would take up at the face is left out.", "The surface stress is rough: in our test on one face of a metal, it went from 0.8 to 1.9 N/m with the mesh and the thickness.", "The cut parts a slightly buckled plane of atoms, and a face that ends in the whole plane can have very different values.", "The cut breaks 32.3 Al–Al (2.58 to 2.99 Å), 13.4 Co–Al (2.50 to 2.70 Å), 10.8 Y–Al (3.08 to 3.57 Å) and 2.7 Y–Co (3.37 Å) bonds per nm², for the two new faces together.", "The slab's two sides differ, so its energy and stress are their means, and any pair of numbers is in the order of the terminations.", "The slab is bare and stoichiometric. A learned potential (PET-OMat) chose its cut and starting positions, from which r²SCAN relaxed it, with its middle held. A reconstruction may have been missed, and no other thickness was tried.", "The remaining notes are on the crystal's structure and ground state.", "r²SCAN puts the magnetic metals Cr, Fe and Co too low in energy beside many of their compounds, so one that has been made can seem unstable, most of all where that element is among its competing phases."], "values": {"mean_surface_energy_J_per_m2": 1.46, "work_function_eV": [4.04, 4.34], "mean_tensile_surface_stress_averaged_over_directions_N_per_m": 2.1, "outer_atoms_move_out_from_slab_middle_A": [{"Al": -0.09}, {"Al": -0.17}]}, "structure": {"cell": {"a": 8.825, "b": 10.083, "c": 8.897}, "sites": [["Y", "4c", 0, 0.1255, 0.25], ["Co", "8d", 0.25, 0.25, 0], ["Al", "8e", 0.2252, 0, 0], ["Al", "8f", 0, 0.1577, 0.5983], ["Al", "8f", 0, 0.3765, 0.052], ["Al", "8g", 0.149, 0.6269, 0.25], ["Al", "8g", 0.2298, 0.3625, 0.25]], "relaxed_in": "r²SCAN", "starting_structure": "a guess, made by putting other elements into another crystal's structure, and relaxing or resizing it with learned potentials", "slab": {"atoms": 52, "thickness_A": 10.6, "surface_cell": {"a": 6.7, "b": 11.14, "gamma": 85.4}}}, "ground_state": {"method": "r²SCAN", "program": "dft", "energy_above_hull_meV_per_atom": 2, "magnetic_order": "none"}, "notes_on_the_results": {"notes": ["Another cut of this face gives 1.52 J/m², as the mean of its two sides."]}, "run_times": {"this_property": ["The learned potential PET-OMat, first guess at the structure, which DFT may not use (26 atoms): 11 s on 4 vCPUs (Intel Xeon).", "The learned potential PET-OMat, screening and relaxations of candidate slabs, 4 runs (at most 112 atoms): from 61 s (1 face) to 4.3 min (13 faces) on 16 vCPUs, summing to 11 min.", "r²SCAN relaxation in a fixed cell, 6 runs (cell with vacuum): from 67 s (52 atoms, 36 k-points, 5 steps) to 3.3 min (104 atoms, 18 k-points, 6 steps) on 16 vCPUs, summing to 11 min.", "r²SCAN single point, 11 runs: from 17 s (26 atoms, 648 k-points) to 3.8 min (104 atoms, 45 k-points, cell with vacuum) on 16 vCPUs, summing to 15 min.", "Together these used 9.8 vCPU-hours.", "These runs were for 6 cuts of its faces together."]}}